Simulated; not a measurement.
{"formula": "HfMn4Al8", "space_group": "I4/mmm", "property": "Bader charges", "method": {"name": "r²SCAN, with Bader's analysis of the density", "program": "our DFT code", "known_error": "In our tests on over 100 crystals, our DFT code's and VASP's mean charges of an element differed by 0.01 e in the median, and by about 0.3 e at most, in perchlorates, where our DFT code's match a calculation with all the electrons."}, "notes": ["Sites are numbered by element in the order of the structure's list, and are given only where an element's atoms differ by 0.05 e or more.", "A Bader charge is not an oxidation state: in a salt it's usually smaller, and in an alloy it also counts how the atoms share the space.", "Our own script averages the atoms' charges, and gives any maximum of the density on a bond between two like atoms of a non-metal or metalloid to those atoms.", "Electrons between the atoms, as in an electride, count as an atom's unless the density has a maximum there.", "The values leave out spin–orbit coupling.", "The remaining notes are on the crystal's structure and ground state.", "r²SCAN can give a metal moments that are too large, or that the real one lacks, and can choose the wrong order."], "caution": "The crystal's structure or ground state is in some doubt; see the notes after the results.", "structure": {"cell": {"a": 8.643, "c": 5.149}, "sites": [["Hf", "2a", 0, 0, 0], ["Mn", "8f", 0.25, 0.25, 0.25], ["Al", "8i", 0.3375, 0, 0], ["Al", "8j", 0.2802, 0.5, 0]], "relaxed_in": "r²SCAN", "starting_structure": "a calculated one, made by putting other elements into a structure from the Materials Project or the Crystallography Open Database and relaxing it with the learned potential PET-OMat"}, "values": {"mean_charges_e": {"Hf": 1.39, "Mn": -1.38, "Al": 0.51}, "charges_of_unlike_sites_e": {"Al1": 0.4, "Al2": 0.63}, "mean_basin_volumes_Å3": {"Hf": 16.1, "Mn": 18.4, "Al": 12.8}}, "ground_state": {"method": "r²SCAN", "program": "our DFT code", "energy_above_hull_meV_per_atom": 34, "magnetic_order": "ferromagnetic", "kind_of_order_is_decided_in_this_method": false}, "notes_on_the_results": {"notes": ["The remaining notes are on the crystal's structure and ground state.", "The magnetic order is undecided, since the lowest states are too close to rank with confidence."]}, "run_times": {"this_property": ["Our DFT code, r²SCAN single point with Bader charges (13 atoms, 500 k-points, spin-polarised): 37 s on 16 vCPUs (AMD EPYC)."]}}